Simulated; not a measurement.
{"material": "amorphous SiO₂/largely crystalline HfO₂ with an oxide layer of 75% Pb and 25% Ce", "family": "dipole layers between amorphous silica and largely crystalline hafnia", "design": {"dopant": "Pb", "codopant": "Ce", "share": 25}, "added_cations_1e14_per_cm2": {"Ce": 1.81, "Pb": 5.44}, "method": "Learned potentials made this structure. NEP89 quenched the two films, and PET-MAD relaxed them, and then, with every mass set to 25 u, melted the middle of the stack at 5000 K, held it at 3200 K for 4.5 ps, cooled it to 1400 K in 9 ps and then to 100 K, and relaxed it. r²SCAN at 500 eV (PAW, Γ point, dipole correction) then relaxed it for up to 12 steps, towards 0.12 eV/Å. Atoms tagged 0 stayed where the potentials put them, and those tagged 2 moved as one body. The undoped stacks' and crystalline oxides' values were calculated beforehand in the DFT code, with the same PAW files. A threshold shift is the vacuum step of a blank, which is the same stack with a layer of HfO₂, less this stack's.", "check_against_measurements": "This method missed its check: for six elements, differences between mean shifts were 0.32 V off, where 0.25 was allowed and predicting no change gives 0.44. That supports a large change's direction, and not its size. The other quantities are unchecked. No measured shift was compared for Ce. No measured shift was compared for Pb.", "limits": "There is no silicon channel, gate metal or fixed charge, and the layer was put at the interface by hand. The potentials have no explicit long-range electrostatics. PET-MAD's energies favour large dipoles more than r²SCAN's do, so it probably exaggerates differences between layers. The slab's free faces can set its gap. The melt's height is fixed by an assumed volume for each oxide, which the added thickness mostly repeats.", "note": "This is one small glass. Its step scatters from glass to glass by 0.6 to 1.2 V, depending on the layer, so only the mean of many is a prediction. A state's shares are as the DFT code divides it among the atoms, and another division would give other shares.", "zero_of_the_shifts": "The blank only adds HfO₂ to HfO₂, which should shift nothing, yet its vacuum step lies 0.26 ± 0.05 V from that of the stack with no layer, for an unknown cause. So the zero of these shifts is unsure by about that much, and those from the blank were mostly more negative than the measured ones.", "threshold_shift_of_all_cells_V": {"mean": -0.707, "standard_error": 0.065, "cells": 122, "mean_from_the_stack_with_no_layer": -0.448}, "r2SCAN": {"vacuum_step_hafnia_less_silica_eV": -0.733, "slab_gap_eV": 1.789, "highest_filled_state_shares": {"Si": 0.02, "O": 0.68, "Hf": 0.02, "Ce": 0.01, "Pb": 0.27}, "lowest_empty_state_shares": {"Si": 0.0, "O": 0.04, "Hf": 0.0, "Ce": 0.96, "Pb": 0.0}, "threshold_shift_V": -0.775, "largest_force_left_eV_per_angstrom": 0.357, "dopants": {"Ce": {"effective_coordination_number": 5.41, "oxygen_bond_angstrom": 2.254, "share_of_its_oxygens_on_Si": 0.2, "share_of_its_oxygens_on_Hf": 0.8}, "Pb": {"effective_coordination_number": 3.42, "oxygen_bond_angstrom": 2.328, "share_of_its_oxygens_on_Si": 0.47, "share_of_its_oxygens_on_Hf": 0.63}}, "Si_O_Si_bridges": 43, "oxygens_on_one_Si": 10, "O_O_bonds": 0}, "structure_from_the_learned_potentials": {"cell_angstrom": [10.5, 10.5, 30.0], "elements": "Si O O O O O O Si O Si O O Si O Si Si O O O O O O O Si O Si Si Si O Si O O Si O Si O O O Si Si O O O O O O Si Si O O O O O O Si Si O O O O O Si Si O O O O Si O Si O Si O Hf Hf O Hf Hf Hf O O Hf Hf O O Hf Hf O Hf O O O O O O O Hf O Hf Hf O O O Hf O O O O O O Hf O O Hf O O O Hf O O O Hf O O O Hf O Hf O O O O O O O Hf Hf O Hf Hf O O O O Ce O O O O Pb O O O Ce O Pb O O Pb Pb Pb Pb", "tags": "000101010101000101100110101010011100000101101001111000110010110010111110122221212221221211212122211112212211221111111222222112211121212112212111111111111111111111", "positions_angstrom": [[4.192, 7.309, 6.424], [10.113, 2.678, 7.1], [5.676, 0.878, 5.302], [3.809, 3.462, 10.06], [7.445, 2.252, 6.808], [4.576, 4.773, 12.185], [2.158, 2.069, 6.579], [5.886, 8.63, 12.003], [2.629, 6.923, 6.197], [2.664, 2.813, 14.761], [1.363, 6.406, 8.525], [2.486, 5.76, 10.808], [7.486, 5.762, 8.759], [6.693, 7.176, 8.645], [5.198, 10.013, 6.121], [8.584, 0.264, 9.922], [8.448, 8.192, 6.558], [7.71, 5.111, 10.19], [10.02, 8.858, 12.486], [10.499, 6.681, 6.157], [5.989, 3.708, 5.434], [5.596, 10.194, 12.512], [1.235, 8.233, 10.458], [3.377, 1.341, 7.374], [1.644, 10.275, 12.026], [1.363, 6.176, 6.897], [1.348, 1.317, 12.462], [5.959, 2.256, 6.184], [5.575, 7.66, 13.249], [1.162, 3.162, 7.26], [6.44, 9.789, 7.142], [7.975, 8.96, 14.291], [1.275, 6.634, 10.144], [10.065, 10.419, 10.456], [8.837, 1.728, 7.405], [5.156, 6.067, 6.065], [8.263, 9.516, 8.961], [6.666, 4.734, 7.804], [5.213, 7.354, 9.262], [10.03, 5.937, 12.551], [4.788, 8.552, 5.518], [5.509, 2.327, 12.144], [4.835, 5.872, 9.79], [4.737, 2.256, 7.284], [7.389, 0.75, 10.885], [1.644, 3.34, 8.816], [6.424, 5.077, 6.21], [5.256, 3.625, 13.136], [6.531, 3.984, 14.032], [2.716, 2.32, 16.304], [7.585, 3.558, 18.247], [8.926, 6.031, 8.075], [8.643, 1.626, 9.012], [3.774, 10.405, 6.79], [6.489, 1.042, 12.185], [8.556, 8.362, 12.903], [4.245, 7.67, 8.022], [7.83, 5.786, 5.71], [5.162, 8.36, 10.548], [1.404, 4.589, 6.574], [0.778, 6.465, 13.34], [0.496, 9.397, 11.326], [8.938, 6.659, 6.565], [8.978, 0.225, 6.793], [2.262, 1.616, 13.758], [2.813, 1.052, 8.872], [10.395, 6.097, 10.879], [2.584, 2.437, 9.788], [1.863, 2.197, 11.184], [3.915, 4.954, 10.718], [7.504, 8.626, 11.693], [8.029, 9.513, 7.35], [3.504, 9.851, 16.74], [9.678, 1.4, 24.271], [4.43, 9.233, 23.17], [0.932, 7.794, 24.695], [6.179, 1.398, 24.272], [6.754, 0.173, 15.063], [9.678, 6.649, 24.27], [6.03, 8.222, 19.26], [2.68, 8.117, 22.878], [7.928, 9.236, 23.173], [2.68, 6.646, 24.267], [6.217, 9.122, 16.209], [0.926, 5.354, 24.637], [0.929, 3.983, 23.169], [9.839, 5.206, 20.566], [7.924, 5.356, 24.644], [4.78, 8.631, 17.585], [1.024, 4.173, 21.041], [7.93, 2.548, 24.697], [6.974, 1.587, 20.351], [6.18, 2.869, 22.882], [0.607, 6.83, 20.359], [7.931, 7.797, 24.698], [4.429, 7.794, 24.696], [7.928, 3.986, 23.171], [4.449, 3.86, 20.936], [1.447, 7.09, 18.42], [6.182, 6.948, 20.747], [7.71, 8.912, 21.173], [2.68, 2.866, 22.876], [4.427, 2.545, 24.696], [6.221, 3.397, 19.773], [7.924, 0.107, 24.646], [9.667, 0.147, 22.686], [4.253, 6.65, 20.871], [8.423, 6.741, 20.144], [0.932, 2.545, 24.695], [2.675, 0.142, 22.685], [2.686, 9.889, 20.318], [4.112, 3.383, 14.295], [10.42, 8.392, 18.439], [7.919, 5.707, 18.123], [5.089, 2.801, 18.18], [4.538, 9.602, 21.054], [8.061, 7.401, 17.07], [0.93, 9.233, 23.169], [9.678, 8.121, 22.882], [6.175, 0.146, 22.686], [0.926, 0.104, 24.639], [4.429, 3.984, 23.169], [2.676, 5.392, 22.684], [8.606, 10.102, 19.261], [2.91, 8.388, 18.924], [6.18, 6.646, 24.271], [6.173, 5.395, 22.684], [6.361, 10.178, 20.191], [0.815, 9.458, 21.0], [9.591, 4.381, 12.553], [4.43, 0.103, 24.641], [2.682, 0.902, 19.15], [6.18, 8.119, 22.882], [1.257, 6.366, 16.589], [9.667, 5.396, 22.685], [9.598, 8.498, 20.272], [2.977, 5.144, 20.627], [9.679, 2.87, 22.882], [2.68, 1.397, 24.269], [3.877, 1.138, 17.48], [4.429, 5.352, 24.64], [7.261, 5.165, 16.276], [8.129, 4.006, 20.979], [9.805, 5.145, 18.541], [6.583, 7.062, 15.219], [10.306, 1.626, 12.717], [1.592, 4.033, 14.772], [7.862, 1.348, 16.119], [5.349, 0.023, 18.501], [9.276, 2.86, 14.152], [6.288, 5.462, 19.401], [2.386, 5.28, 18.759], [5.278, 1.322, 15.765], [6.476, 3.13, 16.354], [7.472, 1.232, 13.446], [1.016, 4.081, 17.171], [8.683, 6.743, 13.075], [4.933, 6.926, 16.505], [9.249, 1.602, 20.357], [9.059, 9.411, 17.025], [2.462, 6.211, 14.624], [9.485, 3.854, 10.352]]}, "structure_after_r2SCAN": {"cell_angstrom": [10.5, 10.5, 30.0], "elements": "Si O O O O O O Si O Si O O Si O Si Si O O O O O O O Si O Si Si Si O Si O O Si O Si O O O Si Si O O O O O O Si Si O O O O O O Si Si O O O O O Si Si O O O O Si O Si O Si O Hf Hf O Hf Hf Hf O O Hf Hf O O Hf Hf O Hf O O O O O O O Hf O Hf Hf O O O Hf O O O O O O Hf O O Hf O O O Hf O O O Hf O O O Hf O Hf O O O O O O O Hf Hf O Hf Hf O O O O Ce O O O O Pb O O O Ce O Pb O O Pb Pb Pb Pb", "tags": "000101010101000101100110101010011100000101101001111000110010110010111110122221212221221211212122211112212211221111111222222112211121212112212111111111111111111111", "positions_angstrom": [[4.192, 7.309, 6.424], [10.113, 2.678, 7.1], [5.676, 0.878, 5.302], [3.833, 3.413, 10.012], [7.445, 2.252, 6.808], [4.435, 4.622, 12.212], [2.158, 2.069, 6.579], [6.011, 8.576, 11.956], [2.629, 6.923, 6.197], [3.212, 2.523, 14.668], [1.363, 6.406, 8.525], [2.506, 5.679, 10.788], [7.486, 5.762, 8.759], [6.693, 7.176, 8.645], [5.198, 10.013, 6.121], [8.734, 0.238, 9.905], [8.448, 8.192, 6.558], [7.715, 5.114, 10.188], [10.136, 8.697, 12.274], [10.499, 6.681, 6.157], [5.989, 3.708, 5.434], [5.875, 10.168, 12.536], [1.369, 8.164, 10.376], [3.377, 1.341, 7.374], [1.828, 10.158, 11.93], [1.363, 6.176, 6.897], [1.655, 1.177, 12.486], [5.959, 2.256, 6.184], [5.7, 7.625, 13.198], [1.162, 3.162, 7.26], [6.44, 9.789, 7.142], [8.226, 8.757, 14.116], [1.322, 6.569, 10.132], [10.258, 10.397, 10.319], [8.837, 1.728, 7.405], [5.156, 6.067, 6.065], [8.263, 9.516, 8.961], [6.666, 4.734, 7.804], [5.213, 7.354, 9.262], [10.142, 5.713, 12.539], [4.788, 8.552, 5.518], [5.884, 2.403, 12.027], [4.864, 5.873, 9.842], [4.737, 2.256, 7.284], [7.782, 0.718, 11.097], [1.644, 3.34, 8.816], [6.424, 5.077, 6.21], [5.517, 3.677, 13.019], [6.739, 4.52, 13.598], [3.09, 1.909, 16.171], [7.852, 2.901, 18.155], [8.926, 6.031, 8.075], [8.643, 1.626, 9.012], [3.774, 10.405, 6.79], [6.746, 1.057, 12.28], [8.695, 8.153, 12.714], [4.245, 7.67, 8.022], [7.83, 5.786, 5.71], [5.196, 8.393, 10.529], [1.404, 4.589, 6.574], [0.805, 6.188, 13.458], [0.647, 9.345, 11.212], [8.938, 6.659, 6.565], [8.978, 0.225, 6.793], [2.875, 1.439, 13.508], [2.813, 1.052, 8.872], [10.477, 5.999, 10.888], [2.574, 2.419, 9.787], [1.836, 2.14, 11.17], [3.926, 4.892, 10.697], [7.603, 8.468, 11.553], [8.029, 9.513, 7.35], [3.67, 9.28, 16.597], [9.926, 0.645, 24.093], [4.678, 8.479, 22.992], [1.179, 7.04, 24.517], [6.426, 0.644, 24.094], [6.88, -0.391, 14.952], [9.926, 5.895, 24.092], [6.278, 7.517, 19.008], [2.928, 7.362, 22.7], [8.175, 8.482, 22.995], [2.927, 5.891, 24.089], [6.511, 8.541, 16.13], [1.173, 4.599, 24.459], [1.177, 3.228, 22.991], [10.085, 4.49, 20.371], [8.172, 4.601, 24.466], [4.98, 8.043, 17.394], [1.26, 3.453, 20.857], [8.178, 1.794, 24.519], [7.229, 0.893, 20.198], [6.427, 2.114, 22.704], [0.82, 6.13, 20.226], [8.178, 7.043, 24.52], [4.676, 7.04, 24.518], [8.175, 3.231, 22.994], [4.675, 3.132, 20.79], [1.707, 6.505, 18.327], [6.386, 6.32, 20.572], [7.906, 8.145, 20.999], [2.927, 2.112, 22.698], [4.674, 1.79, 24.518], [6.482, 2.744, 19.732], [8.172, -0.648, 24.468], [9.915, -0.608, 22.508], [4.468, 5.942, 20.706], [8.651, 6.034, 19.937], [1.179, 1.79, 24.517], [2.922, -0.613, 22.507], [2.952, 9.249, 20.221], [4.743, 3.065, 14.366], [10.608, 7.705, 18.304], [8.112, 5.069, 17.968], [5.335, 2.126, 18.156], [4.819, 8.835, 20.885], [8.353, 6.62, 16.709], [1.177, 8.478, 22.991], [9.925, 7.366, 22.704], [6.422, -0.609, 22.508], [1.173, -0.651, 24.461], [4.676, 3.229, 22.991], [2.923, 4.637, 22.506], [8.769, 9.398, 19.116], [3.169, 7.784, 18.784], [6.427, 5.892, 24.093], [6.421, 4.64, 22.506], [6.636, 9.488, 19.986], [1.082, 8.727, 20.824], [9.736, 4.138, 12.505], [4.677, -0.651, 24.463], [2.862, 0.272, 19.064], [6.428, 7.365, 22.704], [1.572, 5.891, 16.466], [9.914, 4.641, 22.507], [9.822, 7.798, 20.124], [3.213, 4.428, 20.458], [9.926, 2.116, 22.704], [2.927, 0.642, 24.091], [4.04, 0.537, 17.397], [4.676, 4.598, 24.462], [7.098, 4.52, 16.286], [8.377, 3.278, 20.82], [10.012, 4.457, 18.348], [6.75, 6.396, 14.973], [10.699, 1.348, 13.095], [2.178, 3.765, 14.614], [8.012, 0.638, 16.135], [5.508, -0.608, 18.389], [9.487, 2.673, 14.202], [6.516, 4.775, 19.301], [2.611, 4.652, 18.599], [5.418, 0.726, 15.724], [6.676, 2.421, 16.389], [7.545, 1.275, 13.664], [1.315, 3.613, 16.928], [8.778, 6.542, 12.92], [5.036, 6.419, 16.197], [9.483, 0.938, 20.074], [9.255, 8.71, 16.795], [2.711, 6.015, 14.484], [9.46, 3.825, 10.266]]}, "run_times": ["melt and quench of 2 cells with the learned potential PET-MAD, 64 runs (162 atoms): 2,190 to 7,304 s each on 4 vCPUs (AMD EPYC, Intel Xeon).", "r²SCAN relaxation, 128 runs (162 atoms): 320 to 14,587 s each on 16 vCPUs (AMD EPYC, Intel Xeon).", "HSE06 single point, 3 runs (162 atoms): 591 to 923 s each on 16 vCPUs (AMD EPYC)."]}